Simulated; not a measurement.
{"material": "amorphous SiO₂/largely crystalline HfO₂ with an oxide layer of 50% Ga and 50% In", "family": "dipole layers between amorphous silica and largely crystalline hafnia", "design": {"dopant": "Ga", "codopant": "In", "share": 50}, "added_cations_1e14_per_cm2": {"Ga": 3.63, "In": 3.63}, "method": "Learned potentials made this structure. NEP89 quenched the two films, and PET-MAD relaxed them, and then, with every mass set to 25 u, melted the middle of the stack at 5000 K, held it at 3200 K for 4.5 ps, cooled it to 1400 K in 9 ps and then to 100 K, and relaxed it. r²SCAN at 500 eV (PAW, Γ point, dipole correction) then relaxed it for up to 12 steps, towards 0.12 eV/Å. Atoms tagged 0 stayed where the potentials put them, and those tagged 2 moved as one body. The undoped stacks' and crystalline oxides' values were calculated beforehand in the DFT code, with the same PAW files. A threshold shift is the vacuum step of a blank, which is the same stack with a layer of HfO₂, less this stack's.", "check_against_measurements": "This method missed its check: for six elements, differences between mean shifts were 0.32 V off, where 0.25 was allowed and predicting no change gives 0.44. That supports a large change's direction, and not its size. The other quantities are unchecked. No measured shift was compared for Ga. No measured shift was compared for In.", "limits": "There is no silicon channel, gate metal or fixed charge, and the layer was put at the interface by hand. The potentials have no explicit long-range electrostatics. PET-MAD's energies favour large dipoles more than r²SCAN's do, so it probably exaggerates differences between layers. The slab's free faces can set its gap. The melt's height is fixed by an assumed volume for each oxide, which the added thickness mostly repeats.", "note": "This is one small glass. Its step scatters from glass to glass by 0.6 to 1.2 V, depending on the layer, so only the mean of many is a prediction. A state's shares are as the DFT code divides it among the atoms, and another division would give other shares.", "zero_of_the_shifts": "The blank only adds HfO₂ to HfO₂, which should shift nothing, yet its vacuum step lies 0.26 ± 0.05 V from that of the stack with no layer, for an unknown cause. So the zero of these shifts is unsure by about that much, and those from the blank were mostly more negative than the measured ones. This layer's mean shift is negative from the blank and positive from the stack with no layer, so the calculation doesn't show which way it moves a threshold.", "threshold_shift_of_all_cells_V": {"mean": -0.091, "standard_error": 0.069, "cells": 128, "mean_from_the_stack_with_no_layer": 0.173}, "r2SCAN": {"vacuum_step_hafnia_less_silica_eV": -1.297, "slab_gap_eV": 3.381, "highest_filled_state_shares": {"O": 0.95, "Si": 0.0, "Hf": 0.04, "Ga": 0.0, "In": 0.0}, "lowest_empty_state_shares": {"O": 0.55, "Si": 0.04, "Hf": 0.08, "Ga": 0.07, "In": 0.25}, "threshold_shift_V": -0.378, "largest_force_left_eV_per_angstrom": 0.099, "dopants": {"Ga": {"effective_coordination_number": 4.02, "oxygen_bond_angstrom": 1.865, "share_of_its_oxygens_on_Si": 0.44, "share_of_its_oxygens_on_Hf": 0.62}, "In": {"effective_coordination_number": 5.4, "oxygen_bond_angstrom": 2.181, "share_of_its_oxygens_on_Si": 0.5, "share_of_its_oxygens_on_Hf": 0.6}}, "Si_O_Si_bridges": 41, "oxygens_on_one_Si": 14, "O_O_bonds": 0}, "structure_from_the_learned_potentials": {"cell_angstrom": [10.5, 10.5, 29.0], "elements": "O O O Si O O O Si Si Si O O O O Si O O O O O O O O O O Si Si O O O Si Si O Si O O Si O O O Si Si Si O Si O O Si O O O O O O O O Si O Si O O Si Si O Si O Si Si O Si O O O Hf O O Hf O O Hf O O O Hf O O Hf Hf Hf O O Hf Hf O O O Hf Hf O O O O O O O Hf O Hf Hf Hf O O O O O O O Hf O O Hf O O Hf O Hf O O O Hf Hf O Hf O O O O O O O O Hf Hf O Ga O O O In O O Ga O Ga O O In In In O O Ga O O", "tags": "10011101101011011000001010011010111000100000101001110010001011000011011122122111111212222111221121222212211112121222111122112111111121211222212111111111111111111111", "positions_angstrom": [[8.046, 9.82, 12.468], [8.244, 7.063, 5.247], [1.873, 1.411, 7.066], [2.086, 4.608, 10.768], [1.706, 4.886, 12.31], [2.298, 6.11, 10.193], [1.326, 9.439, 7.335], [7.396, 6.026, 11.21], [10.23, 2.879, 9.659], [7.905, 9.722, 8.542], [1.876, 0.162, 11.994], [9.821, 8.393, 6.525], [8.717, 5.651, 12.102], [8.044, 5.214, 14.724], [4.308, 3.884, 6.455], [1.904, 2.202, 13.64], [5.767, 3.015, 10.289], [9.495, 9.501, 8.872], [7.973, 9.884, 5.331], [5.726, 4.216, 5.732], [7.394, 2.097, 5.599], [3.8, 10.243, 7.56], [1.449, 0.059, 14.717], [7.485, 3.846, 7.648], [7.521, 5.871, 9.58], [7.238, 3.66, 6.036], [0.405, 1.994, 6.815], [1.169, 3.575, 9.952], [7.035, 7.581, 11.46], [1.698, 5.361, 7.802], [4.556, 9.275, 13.195], [2.68, 9.256, 8.183], [3.55, 3.947, 10.641], [2.11, 9.173, 11.373], [9.822, 1.944, 10.886], [7.784, 0.582, 7.661], [1.443, 4.853, 6.271], [3.001, 4.612, 5.761], [4.877, 3.094, 13.016], [8.394, 4.509, 5.257], [8.338, 4.94, 8.506], [3.43, 1.327, 7.456], [1.965, 6.646, 8.741], [0.536, 7.417, 8.798], [6.974, 9.185, 11.44], [4.382, 4.26, 8.059], [9.254, 4.148, 9.548], [0.031, 8.687, 7.928], [7.431, 8.528, 7.504], [2.447, 9.46, 9.81], [5.134, 8.428, 14.425], [4.396, 8.694, 16.92], [0.649, 3.451, 6.178], [0.347, 5.81, 5.468], [7.109, 9.75, 9.93], [4.195, 2.248, 6.368], [9.213, 5.822, 5.783], [9.158, 5.789, 7.41], [6.037, 3.452, 11.867], [9.852, 1.128, 5.935], [3.333, 8.548, 12.367], [2.301, 0.655, 13.451], [8.248, 0.815, 6.108], [3.086, 7.684, 8.122], [8.273, 8.459, 6.088], [10.147, 2.132, 8.211], [9.197, 5.258, 13.621], [4.419, 3.305, 9.426], [3.798, 1.894, 8.928], [8.17, 10.376, 13.981], [0.947, 8.15, 11.767], [5.565, 9.71, 12.024], [9.211, 1.068, 21.477], [5.288, 9.905, 22.178], [3.067, 6.313, 17.693], [4.014, 2.762, 23.376], [5.487, 6.225, 21.866], [6.327, 7.934, 18.273], [9.519, 7.949, 21.062], [3.242, 4.936, 19.394], [6.582, 3.048, 16.186], [2.29, 8.203, 15.373], [3.108, 5.976, 14.259], [2.907, 7.788, 23.122], [8.39, 9.455, 19.074], [1.119, 4.438, 21.683], [5.381, 2.692, 21.835], [7.841, 1.025, 23.014], [0.45, 6.434, 21.665], [0.484, 10.266, 19.632], [6.889, 0.729, 14.636], [9.902, 0.024, 18.084], [2.667, 4.441, 22.985], [3.468, 9.743, 23.571], [9.006, 3.813, 21.068], [7.222, 6.937, 20.838], [0.049, 2.636, 21.942], [2.549, 9.784, 16.601], [6.086, 8.174, 22.667], [6.936, 6.013, 23.363], [3.873, 4.345, 21.34], [6.402, 4.411, 21.458], [6.6, 0.192, 17.304], [8.801, 9.546, 22.976], [1.213, 8.383, 22.213], [7.24, 5.08, 16.525], [0.068, 8.757, 17.109], [4.483, 8.114, 19.054], [7.982, 3.543, 19.302], [8.062, 7.647, 22.537], [7.268, 5.298, 18.626], [9.21, 2.695, 23.495], [2.498, 8.843, 18.45], [1.536, 2.771, 23.548], [1.638, 6.197, 23.426], [1.191, 0.779, 22.007], [1.513, 3.986, 18.465], [8.119, 7.277, 19.081], [6.204, 5.082, 11.786], [5.67, 6.188, 16.088], [10.298, 9.875, 21.414], [3.941, 7.815, 21.464], [1.016, 3.374, 15.984], [2.724, 2.654, 17.142], [6.225, 0.082, 23.753], [3.84, 6.919, 15.875], [1.223, 0.968, 17.125], [3.709, 3.439, 15.564], [4.772, 6.238, 19.755], [1.185, 7.219, 18.301], [0.301, 1.711, 15.205], [3.898, 0.261, 13.709], [7.973, 4.339, 22.861], [8.96, 3.91, 17.44], [6.504, 0.964, 21.449], [1.861, 6.433, 20.081], [8.362, 9.139, 15.052], [6.735, 2.778, 23.344], [9.366, 6.071, 22.873], [3.891, 0.966, 21.5], [4.092, 6.053, 23.384], [6.878, 0.453, 19.275], [2.766, 1.162, 23.146], [3.959, 3.349, 18.479], [9.764, 7.465, 15.874], [8.223, 7.051, 16.8], [9.368, 1.033, 13.752], [6.346, 2.459, 19.559], [5.089, 1.975, 14.932], [0.505, 6.189, 16.654], [8.632, 1.566, 18.827], [9.104, 2.441, 12.452], [9.968, 6.449, 19.093], [7.504, 1.498, 16.357], [10.16, 6.548, 14.158], [7.334, 2.694, 12.39], [3.037, 4.002, 13.672], [1.583, 6.98, 13.308], [6.54, 8.605, 16.266], [5.438, 9.648, 20.031], [3.75, 0.943, 16.432], [0.18, 4.477, 17.279], [9.269, 1.104, 16.334], [9.86, 3.745, 13.558]]}, "structure_after_r2SCAN": {"cell_angstrom": [10.5, 10.5, 29.0], "elements": "O O O Si O O O Si Si Si O O O O Si O O O O O O O O O O Si Si O O O Si Si O Si O O Si O O O Si Si Si O Si O O Si O O O O O O O O Si O Si O O Si Si O Si O Si Si O Si O O O Hf O O Hf O O Hf O O O Hf O O Hf Hf Hf O O Hf Hf O O O Hf Hf O O O O O O O Hf O Hf Hf Hf O O O O O O O Hf O O Hf O O Hf O Hf O O O Hf Hf O Hf O O O O O O O O Hf Hf O Ga O O O In O O Ga O Ga O O In In In O O Ga O O", "tags": "10011101101011011000001010011010111000100000101001110010001011000011011122122111111212222111221121222212211112121222111122112111111121211222212111111111111111111111", "positions_angstrom": [[8.088, 9.835, 12.369], [8.244, 7.063, 5.247], [1.873, 1.411, 7.066], [2.082, 4.62, 10.744], [1.665, 4.909, 12.271], [2.318, 6.123, 10.187], [1.326, 9.439, 7.335], [7.388, 6.064, 11.152], [10.25, 2.899, 9.634], [7.905, 9.722, 8.542], [1.888, 0.244, 11.891], [9.821, 8.393, 6.525], [8.755, 5.687, 11.962], [8.025, 5.342, 14.534], [4.308, 3.884, 6.455], [1.968, 2.292, 13.514], [5.784, 3.04, 10.234], [9.495, 9.501, 8.872], [7.973, 9.884, 5.331], [5.726, 4.216, 5.732], [7.394, 2.097, 5.599], [3.8, 10.243, 7.56], [1.44, 0.158, 14.578], [7.485, 3.846, 7.648], [7.503, 5.896, 9.531], [7.238, 3.66, 6.036], [0.405, 1.994, 6.815], [1.191, 3.592, 9.901], [6.992, 7.602, 11.439], [1.698, 5.361, 7.802], [4.559, 9.345, 13.084], [2.68, 9.256, 8.183], [3.551, 3.959, 10.632], [2.089, 9.236, 11.323], [9.864, 1.953, 10.852], [7.784, 0.582, 7.661], [1.443, 4.853, 6.271], [3.001, 4.612, 5.761], [4.897, 3.108, 12.93], [8.394, 4.509, 5.257], [8.338, 4.94, 8.506], [3.43, 1.327, 7.456], [1.965, 6.646, 8.741], [0.536, 7.417, 8.798], [6.972, 9.205, 11.395], [4.382, 4.26, 8.059], [9.263, 4.162, 9.545], [0.031, 8.687, 7.928], [7.431, 8.528, 7.504], [2.438, 9.504, 9.774], [5.184, 8.49, 14.282], [4.403, 8.822, 16.728], [0.649, 3.451, 6.178], [0.347, 5.81, 5.468], [7.078, 9.76, 9.891], [4.195, 2.248, 6.368], [9.213, 5.822, 5.783], [9.158, 5.789, 7.41], [6.056, 3.482, 11.802], [9.852, 1.128, 5.935], [3.339, 8.614, 12.27], [2.327, 0.739, 13.336], [8.248, 0.815, 6.108], [3.086, 7.684, 8.122], [8.273, 8.459, 6.088], [10.147, 2.132, 8.211], [9.224, 5.338, 13.489], [4.414, 3.309, 9.416], [3.798, 1.894, 8.928], [8.238, 10.45, 13.851], [0.921, 8.232, 11.72], [5.58, 9.796, 11.939], [9.256, 1.226, 21.256], [5.333, 10.062, 21.956], [3.095, 6.442, 17.495], [4.059, 2.92, 23.154], [5.532, 6.383, 21.644], [6.36, 8.095, 18.079], [9.564, 8.106, 20.835], [3.28, 5.087, 19.198], [6.629, 3.167, 15.998], [2.327, 8.304, 15.164], [3.213, 6.077, 14.072], [2.952, 7.945, 22.9], [8.431, 9.606, 18.864], [1.164, 4.596, 21.461], [5.426, 2.85, 21.614], [7.886, 1.183, 22.792], [0.495, 6.592, 21.444], [0.532, 10.414, 19.414], [6.946, 0.79, 14.482], [9.938, 0.17, 17.88], [2.712, 4.599, 22.763], [3.513, 9.9, 23.349], [9.051, 3.966, 20.846], [7.261, 7.094, 20.623], [0.094, 2.794, 21.721], [2.556, 9.906, 16.404], [6.132, 8.331, 22.446], [6.981, 6.17, 23.141], [3.918, 4.503, 21.118], [6.447, 4.568, 21.237], [6.619, 0.336, 17.109], [8.846, 9.704, 22.754], [1.258, 8.54, 21.991], [7.27, 5.195, 16.343], [0.134, 8.916, 16.888], [4.509, 8.266, 18.868], [8.032, 3.684, 19.094], [8.107, 7.804, 22.315], [7.316, 5.437, 18.433], [9.255, 2.853, 23.273], [2.522, 8.984, 18.26], [1.581, 2.929, 23.326], [1.683, 6.354, 23.205], [1.236, 0.937, 21.785], [1.536, 4.14, 18.284], [8.155, 7.409, 18.872], [6.216, 5.109, 11.743], [5.713, 6.318, 15.942], [10.344, 10.033, 21.192], [3.986, 7.973, 21.242], [1.089, 3.533, 15.795], [2.75, 2.786, 17.0], [6.27, 0.24, 23.532], [3.9, 7.033, 15.695], [1.246, 1.12, 16.946], [3.778, 3.574, 15.458], [4.812, 6.386, 19.533], [1.233, 7.359, 18.087], [0.344, 1.87, 15.034], [3.905, 0.31, 13.612], [8.018, 4.496, 22.639], [9.005, 4.054, 17.221], [6.549, 1.122, 21.227], [1.901, 6.589, 19.873], [8.451, 9.227, 14.931], [6.78, 2.935, 23.122], [9.411, 6.229, 22.651], [3.936, 1.124, 21.278], [4.137, 6.211, 23.163], [6.915, 0.603, 19.074], [2.812, 1.319, 22.924], [3.986, 3.466, 18.334], [9.78, 7.62, 15.687], [8.26, 7.167, 16.622], [9.428, 1.09, 13.606], [6.396, 2.608, 19.339], [5.12, 2.045, 14.829], [0.546, 6.338, 16.441], [8.676, 1.715, 18.611], [9.117, 2.513, 12.369], [10.011, 6.6, 18.868], [7.552, 1.624, 16.175], [10.168, 6.634, 14.004], [7.355, 2.731, 12.315], [3.094, 4.09, 13.574], [1.612, 7.056, 13.237], [6.568, 8.731, 16.086], [5.471, 9.811, 19.816], [3.759, 1.064, 16.259], [0.222, 4.634, 17.074], [9.308, 1.257, 16.145], [9.857, 3.806, 13.5]]}, "run_times": ["melt and quench of 2 cells with the learned potential PET-MAD, 64 runs (164 atoms): 2,065 to 4,685 s each on 4 vCPUs (AMD EPYC, Intel Xeon).", "r²SCAN relaxation, 128 runs (164 atoms): 97 to 764 s each on 16 vCPUs (AMD EPYC, Intel Xeon).", "HSE06 single point, 4 runs (164 atoms): 404 to 773 s each on 16 vCPUs (AMD EPYC, Intel Xeon)."]}